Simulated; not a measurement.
{"formula": "Rb3SrPu2O9", "space_group": "Cm", "property": "orbital make-up of the electronic states", "method": {"name": "r²SCAN+U (U = 1 eV on Pu), with Löwdin's projections of the states", "program": "dft", "known_error": "We haven't tested it with a U on an f shell, and without a U another choice of orbitals often changes a share by 10 to 60% of itself, and typically moves a centre by 0.1 eV, or by 0.3 for an early metal's d and 0.7 for a metal's p."}, "notes": ["The DFT code projects the states on free atoms' orbitals, made orthogonal by Löwdin's method, and our own script averages over energy, so counts and shares are approximate.", "A shell's centre is the mean energy of the middle 80% of its filled states, over all its element's atoms, and its marks are the means around their 10% and 90% points. Its count includes its share of the bonds, so a formally empty shell has one too.", "What a shell has below the lowest energy that is counted, as in the 2s bands of N, O and F, is left out, so its count can be short.", "Energies are from the valence-band top, and states are counted down to −12 eV, or −17 for Rb 4p. A shell may have gaps between its marks, so its centre is a mean and needn't be a level. Weight in a distant band can pull a mark far out, and the centre too.", "The U lowers the filled states of the shell that it acts on and raises the empty ones, so these figures depend on its size.", "In reality the 5f states of Pu are much changed by spin–orbit coupling and by correlation, which are left out, so their figures are only a rough guide.", "The shares of the highest filled and the lowest empty state are means over any states that are degenerate with them. Those within 0.3 eV can differ, since a flatter band nearby can outweigh that state.", "The rest of the states lies in shells that aren't named, such as most elements' outer s, or in no orbital, as between the atoms. Most metals' empty p shells aren't projected on, so their neighbours' counts and shares take in part of that weight.", "The empty d shell of Sr is projected on for the shares, and not for the counts.", "The d shells of Sr and Pu are wide enough to take in part of the neighbours' states, so their weight in the filled states can be too high.", "These states are calculated without spin–orbit coupling, which would split Rb 4p.", "The remaining notes are on the crystal's structure and ground state.", "With spin–orbit coupling a gap in r²SCAN+U is usually too narrow, so it needn't be nearer the real one than the gap without.", "r²SCAN+U can choose the wrong magnetic order, or give one to a crystal that really has none.", "With a U, an order of the f orbitals can distort a crystal far more than it really does."], "caution": "The crystal's structure or ground state is in some doubt; see the notes after the results.", "structure": {"cell": {"a": 10.759, "b": 6.157, "c": 7.616, "beta": 90.03}, "sites": [["Rb", "2a", 0, 0, 0], ["Rb", "2a", 0.3322, 0, 0.6797], ["Rb", "2a", 0.6648, 0, 0.3378], ["Sr", "2a", 0.6653, 0, 0.8403], ["Pu", "2a", 0.3345, 0, 0.18], ["Pu", "2a", 0.998, 0, 0.4958], ["O", "2a", 0.1476, 0, 0.3434], ["O", "2a", 0.487, 0, 0.0334], ["O", "2a", 0.8536, 0, 0.6443], ["O", "4b", 0.0741, 0.2244, 0.6437], ["O", "4b", 0.258, 0.2227, 0.0316], ["O", "4b", 0.4134, 0.2502, 0.3431]], "relaxed_in": "r²SCAN+U (U = 1 eV on Pu)", "starting_structure": "a calculated one from the Alexandria database"}, "values": {"filled_shells": {"Rb 4p": {"electrons_per_atom": 5.9, "centre_eV": -9.55, "lower_mark_eV": -9.7, "upper_mark_eV": -9.3}, "Pu 6d": {"electrons_per_atom": 1.7, "centre_eV": -3.56, "lower_mark_eV": -5.9, "upper_mark_eV": -2.5}, "Pu 5f": {"electrons_per_atom": 4.7, "centre_eV": -2.38, "lower_mark_eV": -3.4, "upper_mark_eV": -1.0}, "O 2p": {"electrons_per_atom": 4.7, "centre_eV": -2.43, "lower_mark_eV": -4.0, "upper_mark_eV": -1.0}}, "shares_within_0.3_eV_of_the_valence_band_top_percent": {"O 2p": 48, "Pu 5f": 47, "Pu 6d": 2, "Sr 4d": 1, "the rest": 3}, "shares_within_0.3_eV_of_the_conduction_band_bottom_percent": {"Pu 5f": 77, "O 2p": 18, "Pu 6d": 1, "Sr 4d": 1, "the rest": 3}, "shares_of_the_highest_filled_state_percent": {"O 2p": 51, "Pu 5f": 44, "Pu 6d": 1, "the rest": 3}, "shares_of_the_lowest_empty_state_percent": {"Pu 5f": 83, "O 2p": 11, "Pu 6d": 3, "Sr 4d": 1, "the rest": 2}, "other_spins_edge_below_the_valence_band_top_eV": 0.76, "other_spins_edge_above_the_conduction_band_bottom_eV": 0.13, "top_and_bottom_have_opposite_spins": false}, "ground_state": {"method": "r²SCAN+U", "program": "dft", "energy_above_hull_meV_per_atom": 46, "magnetic_order": "ferrimagnetic"}, "notes_on_the_results": {"notes": ["The highest energy at which Rb 4p holds most of the states is −9.31 eV, and the next band begins 4.75 eV above that.", "The remaining notes are on the crystal's structure and ground state.", "The crystal's relaxation began in space group P-3m1 with 15 atoms in the primitive cell, and didn't keep that symmetry.", "The ground state's moments on plutonium are the spins alone, without the orbital moments that spin–orbit coupling brings. The real moments on plutonium, and their order, may be quite different, or they may vanish.", "The electrons with a U may settle in several states, and this is the lowest that a search found in this cell."]}, "run_times": {"this_property": ["r²SCAN+U single point with density of states, 2 runs (15 atoms, 100 k-points, 968-point k-mesh for the density of states, spin-polarised): 3.3 to 4.5 min each on 16 vCPUs (Intel Xeon).", "Of these, the runs added for the analysis of the shells (methods run: r²SCAN+U) used 53 vCPU-minutes.", "Of these, the runs added for the analysis of the band edges (methods run: r²SCAN+U) used 73 vCPU-minutes.", "A calculation may also rest on runs that weren't added for it."]}}